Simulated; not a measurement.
{"reaction": "ReO3Me + NH3 → ReO3(NH2) + CH4", "what": "Exchange of Me in methyltrioxorhenium with NH3, in the gas", "ligands": {"Me": "methyl", "NH2": "amido"}, "about": "Each species is calculated as one uncharged molecule in vacuum, in its lowest form found, whatever its form in a real solid, liquid or vapour. Molecules are chosen to fill series, and some have never been made.", "series": ["Exchange of Me in ReO3Me with a co-reactant, in the gas"], "method": {"program": "The DFT code, in Gaussian basis sets, with all electrons and scalar relativity (X2C).", "structures": "Shapes, conformers and spins were searched with the learned potential OrbMol-v2. The lowest few of each spin were then relaxed in PBE0-D3(BJ), which also gave the harmonic vibrations. That used x2c-TZVPPall on C and H, and the energies' basis on other atoms.", "energies": "Single points on those structures, each with a search for lower electronic states, in x2c-TZVPPall (quadruple zeta from K on) with added diffuse functions, and with no counterpoise correction. Open shells are unrestricted, and so is a singlet where that lowers it. Each species has the spin that is lowest in ωB97M-V, which is the main method. ωB97M(2) is a double hybrid.", "CCSD(T)": "On restricted Hartree–Fock orbitals, in x2c-TZVPPall, plus MP2's change on going to x2c-QZVPPall with added diffuse functions. Hf to Hg instead have cc-pwCVTZ-PP and cc-pwCVQZ-PP, with core potentials. The valence is correlated, with any shells just under it, and the rest is frozen. It isn't extrapolated to a complete basis.", "thermal_terms": "An ideal gas at 1 bar, of rigid rotors with PBE0-D3(BJ)'s unscaled harmonic vibrations. The entropy of modes under about 100 cm⁻¹ is damped by Grimme's formula. Only one conformer counts, so entropies and free energies of floppy molecules are rough. All the methods share these terms, and the spin–orbit shift.", "charges_and_bond_orders": "Intrinsic charges and spin populations come from the DFT code's own form of intrinsic atomic orbitals, and bond orders are Wiberg–Mayer indices in similar orbitals.", "spin_orbit_coupling": "Its shift is that of self-consistent two-component PBE0, in a triple-zeta basis with spin–orbit core potentials on heavy atoms. A light degenerate radical has its first-order lowering instead, and a free F, Cl or Br atom has its hydride's shift plus that lowering (an atom's from the DFT code's built-in PBE atom)."}, "check_against_measurements": "This reaction counts as unchecked, as the check had too few cases like it. On 30 measured exchange enthalpies (nearly all the mean, per ligand, of replacing all of a centre's halides, methyls or hydrides with HF or water), ωB97M-V is off by a mean of 5 kJ/mol (11%), and passes the marks that were set beforehand.", "check_of_the_search": "Of 139 random reactions that were searched again, with 2.5 times the effort and other random starts, 0 of 263 species and 2 of 32 saddles came out over 4 kJ/mol lower. The largest fall in a barrier was 41 kJ/mol (13%). The reaction enthalpies moved by a mean of 0.1 kJ/mol (0.04%). That leaves out 1 whose repeat hadn't ended.", "products_less_reactants": {"enthalpy_at_298_K_kJ_per_mol": {"ωB97M-V": -35.9, "PBE0-D3(BJ)": -40.0, "r²SCAN-D4": -48.4, "ωB97M(2)": -38.3, "CCSD(T)": -36.9}, "agreement": "The 5 values agree on its sign. They span 13 kJ/mol, or 35% of ωB97M-V's.", "its_parts_kJ_per_mol": {"ωB97M-V electronic energy": -34.8, "spin–orbit shift": 0.8, "PBE0-D3(BJ) zero-point energy": -2.2, "heating to 298 K": 0.4}, "PBE0-D3(BJ)_entropy_at_298_K_J_per_mol_K": 5, "ωB97M-V_Gibbs_energy_at_1_bar_kJ_per_mol": {"298 K": -37, "500 K": -38, "700 K": -38}, "D3(BJ)_dispersion's_part_of_PBE0's_value_kJ_per_mol": 1.2}, "barrier": {"path": "One step, in the reactant's spin, in which one molecule of the co-reactant binds to the centre, and passes a hydrogen to the leaving ligand's donor atom. No other mechanism was searched, and one may be faster. Any complex of the two reactants isn't calculated here. Where a Lewis acid meets a base such as NH3 or H2O, the barrier from their complex can be higher by 100 kJ/mol or more.", "search": "It's the lowest found in 16 tries with the learned potential OrbMol-v2, refined in PBE0-D3(BJ). It was followed downhill to both sides in PBE0-D3(BJ) too.", "check_against_measurements": "This kind of step is unchecked, as the check had no such case. A check on 9 measured activation energies (of β-hydride elimination from alkyls of B, Al and Ga, and of the decay of SiH4, Si2H6 and GeH4) missed its marks, as only 5 gave a saddle in PBE0. With ωB97M-V added for such saddles, 9 of the same cases give one, and ωB97M-V is off by a mean of 10 kJ/mol (6.3%), and most on Si2H6, whose saddle lies under its products. Its changes between like molecules are 83% off, and too few are clear for a verdict.", "from_the_separate_reactants_to_the_saddle_without_tunnelling": {"enthalpy_at_298_K_kJ_per_mol": {"ωB97M-V": 177.3, "PBE0-D3(BJ)": 155.5, "r²SCAN-D4": 144.0, "ωB97M(2)": 165.1, "CCSD(T)": 168.6}, "agreement": "The 5 values agree on its sign. They span 33 kJ/mol, or 19% of ωB97M-V's.", "its_parts_kJ_per_mol": {"ωB97M-V electronic energy": 185.1, "spin–orbit shift": 1.1, "PBE0-D3(BJ) zero-point energy": -4.2, "heating to 298 K": -4.7}, "PBE0-D3(BJ)_entropy_at_298_K_J_per_mol_K": -141, "ωB97M-V_Gibbs_energy_at_1_bar_kJ_per_mol": {"298 K": 219, "500 K": 249, "700 K": 277}, "D3(BJ)_dispersion's_part_of_PBE0's_value_kJ_per_mol": -9.9}, "saddle_in_PBE0-D3(BJ)": {"imaginary_wavenumber_cm⁻¹": 1476, "breaking": [{"bond": "N–H", "length_Å": 1.284, "order": 0.42}, {"bond": "Re–C", "length_Å": 2.448, "order": 0.32}], "forming": [{"bond": "C–H", "length_Å": 1.39, "order": 0.4}, {"bond": "Re–N", "length_Å": 2.106, "order": 0.57}], "moving_hydrogen's_intrinsic_charge_e": 0.27, "centre's_intrinsic_charge_e": 1.99, "atoms_Å": "Re 0.000 0.000 0.000; O 1.072 -1.109 0.697; O -0.828 -0.847 -1.219; O -1.176 0.561 1.080; C 1.466 1.739 0.904; H 1.202 1.294 1.863; H 2.529 1.576 0.726; H 1.259 2.810 1.003; N 0.582 1.339 -1.518; H 0.953 1.817 -0.385; H 1.412 1.028 -2.009; H -0.153 1.521 -2.194"}}, "rates": {"method": "Transition-state theory for this one path, with no tunnelling or recrossing, for a free precursor molecule in 100 Pa of the co-reactant. It's capped where the step or its reverse would outrun the collisions of hard spheres 5 Å across. Where the two bind by over about 90 kJ/mol, most of the precursor can be held as their complex, and reacts more slowly than this. It's the forward rate alone, in the high-pressure limit, so a small molecule at a reactor's pressure can be far slower, and a surface far faster. The rates aren't checked against measurements, and an error of 10 kJ/mol changes one 8-fold at 300 °C. The methods share their entropies, whose error can be tenfold too, and isn't in the spread.", "200 °C": {"log10_of_the_rate_per_s": {"ωB97M-V": -17.0, "PBE0-D3(BJ)": -14.6, "r²SCAN-D4": -13.3, "ωB97M(2)": -15.7, "CCSD(T)": -16.1}, "spread_across_methods_in_powers_of_ten": 3.7, "in_ωB97M-V": {"set_by": "the saddle", "ΔH_kJ_per_mol": 178, "log10_of_the_prefactor_of_exp(−ΔH/RT)_per_s": 2.6}}, "300 °C": {"log10_of_the_rate_per_s": {"ωB97M-V": -13.5, "PBE0-D3(BJ)": -11.6, "r²SCAN-D4": -10.5, "ωB97M(2)": -12.4, "CCSD(T)": -12.8}, "spread_across_methods_in_powers_of_ten": 3.0, "in_ωB97M-V": {"set_by": "the saddle", "ΔH_kJ_per_mol": 179, "log10_of_the_prefactor_of_exp(−ΔH/RT)_per_s": 2.7}}, "400 °C": {"log10_of_the_rate_per_s": {"ωB97M-V": -11.1, "PBE0-D3(BJ)": -9.4, "r²SCAN-D4": -8.5, "ωB97M(2)": -10.1, "CCSD(T)": -10.4}, "spread_across_methods_in_powers_of_ten": 2.6, "in_ωB97M-V": {"set_by": "the saddle", "ΔH_kJ_per_mol": 180, "log10_of_the_prefactor_of_exp(−ΔH/RT)_per_s": 2.9}}}, "species": [{"species": "ReO3Me", "name": "methyltrioxorhenium", "formula": "CH3O3Re", "spin": "singlet", "starts_relaxed": {"by the learned potential": 16, "by DFT, until clearly higher": 3}, "in_PBE0-D3(BJ)": {"bonds_to_the_centre": [{"ligand": "O", "count": 3, "distances_Å": {"Re–O": 1.69}, "bond_order": 1.61, "relaxed_force_constant_N_per_m": 923, "ligand's_intrinsic_charge_e": -0.59}, {"ligand": "Me", "count": 1, "distances_Å": {"Re–C": 2.067}, "bond_order": 0.85, "relaxed_force_constant_N_per_m": 270, "ligand's_intrinsic_charge_e": -0.21}], "angles_degrees": {"C–Re–O": [106], "O–Re–O": [113]}, "centre's_charge_e": {"intrinsic": 1.98, "Bader": 2.7}, "dipole_moment_D": 3.14, "highest_filled_level_eV": -9.68, "orbital_gap_eV": 6.84, "zero_point_energy_kJ_per_mol": 121.0, "entropy_at_298_K_J_per_mol_K": 327, "strongest_harmonic_infrared_bands_[cm⁻¹,km/mol]": [[271, 15], [585, 16], [1030, 357], [1076, 23], [1422, 19]], "atoms_Å": "Re 0.000 0.000 0.000; O 1.049 -1.204 -0.553; O -1.067 0.540 -1.194; O -0.783 -0.421 1.437; C 1.196 1.622 0.463; H 1.909 1.329 1.234; H 1.729 1.939 -0.435; H 0.567 2.435 0.828"}}, {"species": "NH3", "name": "ammonia", "formula": "H3N", "smiles": "N", "spin": "singlet"}, {"species": "ReO3(NH2)", "name": "amidotrioxorhenium", "formula": "H2NO3Re", "spin": "singlet", "starts_relaxed": {"by the learned potential": 24, "by DFT, until clearly higher": 3}, "in_PBE0-D3(BJ)": {"bonds_to_the_centre": [{"ligand": "O", "count": 3, "distances_Å": {"Re–O": 1.691}, "bond_order": 1.59, "relaxed_force_constant_N_per_m": 907, "ligand's_intrinsic_charge_e": -0.59}, {"ligand": "NH2", "count": 1, "distances_Å": {"Re–N": 1.905}, "bond_order": 0.93, "relaxed_force_constant_N_per_m": 448, "ligand's_intrinsic_charge_e": -0.24}], "angles_degrees": {"N–Re–O": [107, 111], "O–Re–O": [109, 113]}, "centre's_charge_e": {"intrinsic": 2.05, "Bader": 2.88}, "dipole_moment_D": 4.23, "highest_filled_level_eV": -9.0, "orbital_gap_eV": 6.15, "zero_point_energy_kJ_per_mol": 92.0, "entropy_at_298_K_J_per_mol_K": 339, "strongest_harmonic_infrared_bands_[cm⁻¹,km/mol]": [[294, 82], [333, 118], [743, 80], [1022, 377], [3591, 130]], "atoms_Å": "Re 0.000 0.000 0.000; O -0.458 -1.166 -1.137; O 0.320 1.503 -0.706; O -1.229 0.171 1.154; N 1.617 -0.601 0.808; H 2.259 0.024 1.268; H 1.791 -1.573 1.015"}}, {"species": "CH4", "name": "methane", "formula": "CH4", "smiles": "C", "spin": "singlet"}], "run_times": ["search over shapes, conformers and spins, with the learned potential OrbMol-v2, 4 runs (4 to 8 atoms): 11 to 33 s each on 4 vCPUs (AMD EPYC).", "PBE0-D3(BJ) relaxations and vibrations, in the DFT code, 4 runs (4 to 8 atoms): 7 to 367 s each on 4 vCPUs (AMD EPYC).", "single points in four functionals, with PBE0's charges and bond orders, in the DFT code, 4 runs (4 to 8 atoms): 14 to 74 s each on 4 vCPUs (AMD EPYC).", "PBE0 single points without and with spin–orbit coupling, in the DFT code, 5 runs (4 to 12 atoms): 3 to 10 s each on 4 vCPUs (AMD EPYC).", "CCSD(T) in a triple-zeta basis, and MP2 in a quadruple-zeta one, in the DFT code, 3 runs (7 to 12 atoms): 40 to 148 s each on 16 vCPUs (AMD EPYC).", "CCSD(T) in a triple-zeta basis, and MP2 in a quadruple-zeta one, in the DFT code, 2 runs (4 to 5 atoms): 3 to 5 s each on 4 vCPUs (AMD EPYC).", "search for the saddle point, with the learned potential OrbMol-v2 (12 atoms): 117 s on 4 vCPUs (AMD EPYC).", "PBE0-D3(BJ) saddle search and vibrations, in the DFT code (12 atoms): 328 s on 8 vCPUs (AMD EPYC).", "single points in four functionals, with PBE0's charges and bond orders, in the DFT code (12 atoms): 71 s on 8 vCPUs (AMD EPYC)."]}